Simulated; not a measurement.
{"property": "capture of carriers at a defect's level", "host": "β-Si₃N₄", "formula": "Si3N4", "space_group": "P6_3/m", "defect": "B on a site of Si next to a vacancy of N", "symbol": "B_Si–v_N", "level": "(+1/0)", "lies_on": "site 1 of N's 2 kinds (3 Si at a mean 1.73 Å in the crystal)", "series": ["Capture at the levels of B_Si–v_N in β-Si₃N₄", "Capture at the (+1/0) level of B_Si in β-Si₃N₄, alone and with a neighbouring defect", "Capture at the (+1/0) level of v_N in β-Si₃N₄, alone and with a neighbouring defect"], "method": "Every value is calculated by DFT, and not measured, in our plane-wave PAW DFT code. Each is under its method's name: the screened hybrid HSE06; DD-r²SCAN, which is r²SCAN with a share of 1/ε∞ = 0.248 of unscreened exact exchange; the middle-range hybrid HISS; or plain r²SCAN, whose gap is too narrow. The cell has 168 sites, on r²SCAN's lattice, with one mean-value k-point and smooth cutoffs centred on 480 eV (HSE06 and HISS) and 510 eV (DD-r²SCAN and r²SCAN). Each charge's start came from a search of many sites, shapes and spins in r²SCAN and HSE06, on an earlier build. HSE06 relaxed those starts. To find two states that a downhill path joins, one charge's structure is then given the other charge and relaxed. Each method relaxed both states at those spins, and followed each along the line through the minima, with closed shells kept unpolarised. Lower electronic states were searched for at both minima's structures, and not at the other points. The points take a looser SCF tolerance than the default, which moved a test's energy by under 0.2 meV. Where the carrier leaves its orbital on the defect, the difference of the two curves is extended as a straight line. Levels have Kumagai and Oba's correction (Phys. Rev. B 89, 195205), and count from that method's own band edges. The ions beyond the cell are added, as a second vibration that a point charge displaces, to the relaxation energies, Huang–Rhys factors, light, barriers and cross-sections. Cross-sections follow Alkauskas, Yan and Van de Walle (Phys. Rev. B 90, 075202), on each method's anharmonic curves. All take HSE06's electron–phonon coupling with the bands within 26 meV of the edge, uncorrected for the cell's charge, and a point charge's Sommerfeld factor at HSE06's harmonic mean mass. That analysis is by our own code. There is no spin–orbit coupling, dispersion term, vibrational entropy or narrowing of the gap by vibrations.", "lab_check": {"result": "This kind missed most of the marks that were set before it was compared with measurements. Only its levels passed. The figures are HSE06's, mostly for Si, Ge and GaN, and no gate oxide or silicon nitride was checked.", "levels": "Passed in HSE06 and DD-r²SCAN, and missed in the other two. 55 of 57 were found, and missed by 0.13 eV on average (10% of the gap), and by up to 0.67. DD-r²SCAN's missed by 0.13, HISS's by 0.18 and r²SCAN's by 0.28. Differences within a host missed by 0.14 eV, which is 90% of their mean size, though those over 0.2 eV had the right sign in 93% of pairs. The only three in oxides (Ga₂O₃ and ZnO) were all about 0.4 eV too shallow (34 to 71% of their depth). HSE06's gaps of GaN and AlN are 8% too narrow, and the other hybrids' 5 to 16% too wide. Oxides' gaps may be further off.", "relaxation_energies": "Missed. 20 were too large by 0.17 eV on average (53% of the measured mean), as an offset and not a factor, and the other hybrids' were larger still. In GaN about 0.07 eV of that comes from how the measured ones are defined. Changes within a host were good to 28%, and those over 0.1 eV had the right sign in 96% of pairs. Ten phonon energies were 37% too low, largely as they leave out the ions beyond the cell.", "light": "Missed. All 16 energies were too low, by 0.45 eV on average (17%; DD-r²SCAN's missed by 12% and HISS's by 11%) and by up to 1.3 in ZnO, though changes over 0.2 eV within a host all had the right sign. Ten widths in GaN were within 11% on average, but their order was unreliable.", "cross_sections": "Missed badly. 30 of 44 got a value. The 16 that release under three times their relaxation energy were off by a median factor of 10, and by up to 10⁵. The other 14 were off by a median factor of about 6,000, and by up to 10¹⁰ or more, nearly all too low, as were all 7 at attractive centres.", "barriers": "Missed. The cross-sections' own had a value for only 11, which missed by 0.02 eV on average, or as much as their size. Of the 16 classical barriers on the curves, 8 were under 0.1 eV, and the rest were 0.12 to 2.3 eV. So a high barrier or a small cross-section here doesn't show that the real capture is slow."}, "known_error": "A random sample, of 69 levels of 25 defects, was repeated in HSE06 in a cell about twice as large, at one k-point. In gaps over 2 eV the levels moved by 0.3% of the gap on average, the relaxation energies by 1.5% of their mean and the barriers by 5% of theirs. In narrower gaps those were 1.3%, 7% and 27%, the last mostly in a few cases. Cross-sections typically moved under twofold, but at worst by over 10⁵ (in Ge). By the later, fuller set of those repeats, about one in nine distances between the minima, and one in seven Huang–Rhys factors, moved by 10% or more. Searching 26 crossings in all coordinates changed their barriers by about 20% of their mean, and lowered 5 by over 0.1 eV. In a small cell, VASP's HSE06 repeated 172 sums of the two relaxation energies to 0.3% of their mean in the wider gaps, and to 0.5% in the narrower. In one more it ended in another electronic state, and was 55% higher. A barrier that rests on an extended curve is rough. Searching 61 defects again, with three times the random moves, found a lower state at 7 of their 183 stable charges (4%).", "definitions": "Q is the mass-weighted distance along the straight line from the higher charge's minimum (x = 0) to the lower's (x = 1). A charge's relaxation energy is its energy at the other's structure above its own minimum. Its phonon energy is from the cell's curvature along Q about that minimum, and its Huang–Rhys factor counts the phonons in its relaxation. A barrier on the curves is the least classical energy at which the two states meet, with the carrier at its band's edge. Tunnelling or a crossing off the line can make a real activation energy far lower, and a repulsive centre's field adds to it. Marcus's is (released − λ)²/4λ, for the mean relaxation energy λ, where the two are within twofold. A capture is inverted if it releases more than the final charge's relaxation energy. Light's energies are vertical ones, between the level and that band's edge. They're given where they lie in the gap and both charges keep the carrier on the defect, and don't show that it glows. A width is at half height, for a Gaussian. It takes one vibration along the line for all those in the cell, and so is narrower than they would give wherever soft and stiff ones both take part. A cross-section is for direct capture by many phonons alone, into one final structure, and is the coefficient over √(3kT/m), with the density-of-states mass. It leaves out capture through excited or hydrogen-like states, other vibrations, Auger capture and light, so a real one can be far larger. The carrier is taken to be in its band, though many oxides trap holes by themselves. A host's atom between the sites, with an empty site beside it, has sometimes just swung aside by about 1 Å, with its bonds whole. A small v is a vacancy.", "notes_with_values_in_HSE06_unless_they_name_another_method": ["Some of these results are doubtful; see the notes after them."], "band_gap_eV": {"HSE06": 5.77, "DD-r²SCAN": 6.95, "HISS": 6.62, "r²SCAN": 4.99}, "level_above_valence_band_eV": {"HSE06": 0.74, "DD-r²SCAN": 1.42, "HISS": 1.32, "r²SCAN": 0.21}, "distance_between_the_minima_u½Å": {"HSE06": 2.8, "DD-r²SCAN": 2.85, "HISS": 2.88, "r²SCAN": 2.75}, "longest_move_of_an_atom_Å": {"HSE06": 0.35, "DD-r²SCAN": 0.36, "HISS": 0.36, "r²SCAN": 0.34}, "part_of_each_relaxation_energy_from_ions_beyond_the_cell_eV": 0.21, "states": [{"charge": 1, "net_spin_μB": 1, "structure_in_HSE06": "One B lies 0.64 Å from a 4-fold site of Si, with 3 N at 1.47 to 1.50 Å. A 3-fold site of N is empty, 2.37 Å from the B.", "relaxation_is_a_rough_one_from_an_extended_curve_in": "HSE06 and r²SCAN", "relaxation_energy_eV": {"HSE06": 1.35, "DD-r²SCAN": 1.48, "HISS": 1.58, "r²SCAN": 1.29}, "phonon_energy_meV": {"HSE06": 34, "DD-r²SCAN": 35, "HISS": 36, "r²SCAN": 33}, "Huang_Rhys_factor": {"HSE06": 35.0, "DD-r²SCAN": 38.0, "HISS": 40.0, "r²SCAN": 34.0}}, {"charge": 0, "net_spin_μB": 0, "structure_in_HSE06": "One B lies 0.65 Å from a 4-fold site of Si, with 3 N at 1.46 to 1.50 Å. A 3-fold site of N is empty, 2.37 Å from the B.", "relaxation_energy_eV": {"HSE06": 1.71, "DD-r²SCAN": 1.78, "HISS": 1.85, "r²SCAN": 1.63}, "phonon_energy_meV": {"HSE06": 47, "DD-r²SCAN": 47, "HISS": 47, "r²SCAN": 46}, "Huang_Rhys_factor": {"HSE06": 34.0, "DD-r²SCAN": 35.0, "HISS": 36.0, "r²SCAN": 33.0}}], "electron_capture": {"reaction": "B_Si–v_N(+1) + e⁻ → B_Si–v_N(0)", "centre": "attractive", "energy_released_eV": {"HSE06": 5.02, "DD-r²SCAN": 5.53, "HISS": 5.3, "r²SCAN": 4.77}, "barrier_rests_on_an_extended_curve_in": "HSE06, DD-r²SCAN and HISS", "barrier_on_the_curves_eV": {"DD-r²SCAN": "over 2.5"}, "Marcus's_barrier_eV": {"HSE06": 1.99, "DD-r²SCAN": 2.33, "HISS": 1.88, "r²SCAN": 1.88}, "emitted_light_eV": {"HSE06": 3.31, "DD-r²SCAN": 3.75, "HISS": 3.45, "r²SCAN": 3.15}, "its_width_at_0_K_eV": {"HSE06": 0.67, "DD-r²SCAN": 0.68, "HISS": 0.69, "r²SCAN": 0.66}, "doubts_on_the_cross_section": "An attractive centre often captures much faster through its hydrogen-like states.", "direct_multiphonon_cross_section_at_300_K_cm²": {"HSE06": "under 1e-24", "DD-r²SCAN": "under 1e-24", "HISS": "under 1e-24", "r²SCAN": "under 1e-24"}, "in_HSE06": {"coupling_eV_per_u½Å": 0.035, "coupling_taken_at": "B_Si–v_N(+1)", "Sommerfeld_factor_at_300_K": 14.0}}, "hole_capture": {"reaction": "B_Si–v_N(0) + h⁺ → B_Si–v_N(+1)", "centre": "neutral", "energy_released_eV": {"HSE06": 0.74, "DD-r²SCAN": 1.42, "HISS": 1.32, "r²SCAN": 0.21}, "barrier_rests_on_an_extended_curve_in": "HSE06 and r²SCAN", "barrier_on_the_curves_eV": {"HSE06": 0.09, "DD-r²SCAN": 0.0, "HISS": 0.02}, "Marcus's_barrier_eV": {"HSE06": 0.1, "DD-r²SCAN": 0.01, "HISS": 0.02, "r²SCAN": 0.27}, "absorbed_light_that_frees_the_carrier_eV": {"HSE06": 2.46, "DD-r²SCAN": 3.2, "HISS": 3.17, "r²SCAN": 1.84}, "direct_multiphonon_cross_section_at_300_K_cm²": {"HSE06": 4.2e-17, "DD-r²SCAN": 7.7e-16, "HISS": 4.6e-16, "r²SCAN": 4.8e-20}, "its_range_among_the_hybrids_in_decades": 1.3, "in_HSE06": {"coupling_eV_per_u½Å": 0.0067, "coupling_taken_at": "B_Si–v_N(+1)", "Sommerfeld_factor_at_300_K": 1.0, "coefficient_at_300_K_cm³_per_s": 4.8e-10, "cross_section_cm²": {"150 K": 3.1e-17, "450 K": 5.4e-17}, "its_activation_energy_near_300_K_eV": 0.02}}, "agreement_between_methods": {"the_level_lies": {"in the gap's lower half": "HSE06, DD-r²SCAN, HISS and r²SCAN"}, "the_lower_barrier_on_the_curves_is": {"the hole's": "HSE06, DD-r²SCAN, HISS and r²SCAN"}, "the_electron's_capture_is": {"inverted": "HSE06, DD-r²SCAN, HISS and r²SCAN"}, "the_hole's_capture_is": {"not inverted": "HSE06, DD-r²SCAN, HISS and r²SCAN"}, "range_of_λ_among_the_hybrids_as_percent_of_its_mean": 11}, "atoms_in_HSE06": {"orbital_that_takes_the_carrier": "By Löwdin's projections at x = 0.5 and one k-point, which can make like atoms differ, it has 28% on Si1 (mostly p), 27% on Si2 (mostly p) and 10% on N5 (mostly p), and 4% on the half of the atoms that is furthest from the defect.", "bonds_and_near_distances_that_change_most_Å_from_+1_to_0": ["Si1–Si2 3.233 → 2.609", "B1–Si2 3.754 → 3.519", "Si1–B1 3.671 → 3.452", "N4–Si2 1.697 → 1.786", "Si1–N7 1.699 → 1.764", "Si1–N6 1.699 → 1.764", "N9–Si2 1.698 → 1.759", "N8–Si2 1.698 → 1.759", "Si1–N5 1.693 → 1.748"], "shortest_distances_between_a_vacancy's_neighbours_Å": ["Si–Si 3.23 → 2.61 (3.00 in the perfect crystal)", "Si–B 3.67 → 3.45 (3.00 in the perfect crystal)", "B–Si 3.75 → 3.52 (3.00 in the perfect crystal)"], "columns": "atom | place at x = 0, in Å from the defect's middle | move to x = 1, in Å | moments at x = 0 and 1, in μB | Bader charges likewise", "nearest_atoms": ["B1 | -0.10 -1.18 0.00 | 0.00 0.00 0.00 | 0.01 0.00 | 2.27 2.27", "N1 | 1.37 -1.28 0.00 | -0.01 -0.01 0.00 | 0.01 0.00 | -2.34 -2.35", "N2 | -0.82 -1.16 1.31 | 0.00 0.00 0.00 | 0.00 0.00 | -2.34 -2.34", "N3 | -0.82 -1.16 -1.31 | 0.00 0.00 -0.01 | 0.00 0.00 | -2.34 -2.34", "Si1 | 1.81 1.96 0.00 | -0.30 -0.08 0.00 | 0.28 0.00 | 2.71 2.37", "Si2 | -1.40 2.34 0.00 | 0.32 -0.14 0.00 | 0.27 0.00 | 2.73 2.37", "N4 | -2.66 1.20 0.00 | 0.10 -0.01 0.00 | 0.04 0.00 | -2.37 -2.36", "N5 | 1.51 3.62 -0.01 | 0.02 0.00 0.00 | 0.08 0.00 | -2.38 -2.39", "N6 | 2.52 1.41 1.44 | -0.09 -0.03 -0.03 | 0.03 0.00 | -2.38 -2.38", "N7 | 2.52 1.41 -1.45 | -0.09 -0.03 0.03 | 0.03 0.00 | -2.38 -2.38", "N8 | -1.32 3.20 -1.46 | 0.06 -0.03 0.01 | 0.04 0.00 | -2.38 -2.38", "N9 | -1.33 3.20 1.47 | 0.06 -0.03 -0.01 | 0.04 0.00 | -2.38 -2.38"]}, "curves_in_HSE06": {"columns": "x | Q in u½Å | the cell's energy in eV above its own minimum, of B_Si–v_N(+1) | of B_Si–v_N(0). Brackets mark a point that the curve leaves out, as one charge's electrons are changing their state there or before it, and a dash one that wasn't obtained.", "points": ["-1.68 | -4.71 | 2.549 | (6.966)", "-1.20 | -3.36 | 1.381 | 5.468", "-0.76 | -2.14 | 0.584 | 3.896", "-0.35 | -0.99 | 0.132 | 2.533", "0.00 | 0.00 | 0.000 | 1.507", "0.25 | 0.70 | 0.069 | 0.906", "0.50 | 1.40 | 0.279 | 0.432", "0.75 | 2.10 | 0.626 | 0.117", "1.00 | 2.80 | (0.941) | 0.000", "1.28 | 3.59 | (1.111) | 0.177", "1.50 | 4.22 | (1.562) | 0.636", "1.72 | 4.83 | (2.362) | 1.444", "1.92 | 5.40 | (3.568) | 2.657"]}, "host_crystal": {"primitive_cell_Å": ["0.0000 0.0000 -2.9061", "3.8027 -6.5865 0.0000", "-7.6055 0.0000 0.0000"], "supercell_matrix": [[0, 2, 1], [0, 1, -1], [-4, -1, 0]], "nearest_image_Å": 13.2, "means_over_directions_in_r²SCAN": {"optical_permittivity": 4.02, "static_permittivity": 7.75, "mean_longitudinal_optical_phonon_meV": 130}, "masses_of_one_band_and_valley_in_HSE06": {"electron": {"density_of_states": 0.71, "harmonic_mean": 0.47}, "hole": {"density_of_states": 1.0, "harmonic_mean": 0.96}}}, "notes_on_the_results": {"notes_with_values_in_HSE06_unless_they_name_another_method": ["B_Si–v_N(+1) is never the lowest charge (a negative U), by at least 0.42 eV: +2 and 0 are equal at 1.17 eV from the valence band's edge."]}, "run_times": ["HSE06 relaxation and search for lower electronic states in our DFT code, 3 runs (167 atoms): 16 to 19 s each on one H100.", "HSE06 in our DFT code: both charges' relaxations, the points of both curves, and the searches for lower electronic states (167 atoms): 132 s on one H100.", "HSE06 relaxation of the perfect supercell, and band edges in the primitive cell, in our DFT code (168 atoms): 27 s on one H200.", "HSE06 electron–phonon couplings with the band edges in our DFT code (167 atoms): 65 s on one H100.", "DD-r²SCAN in our DFT code: both charges' relaxations, the points of both curves, and the searches for lower electronic states (167 atoms): 220 s on one H100.", "DD-r²SCAN relaxation of the perfect supercell, and band edges in the primitive cell, in our DFT code (168 atoms): 17 s on one H200.", "HISS in our DFT code: both charges' relaxations, the points of both curves, and the searches for lower electronic states (167 atoms): 190 s on one H100.", "HISS relaxation of the perfect supercell, and band edges in the primitive cell, in our DFT code (168 atoms): 37 s on one H200.", "r²SCAN in our DFT code: both charges' relaxations, the points of both curves, and the searches for lower electronic states (167 atoms): 556 s on 32 vCPUs (AMD EPYC 9755).", "r²SCAN relaxation of the perfect supercell, and band edges in the primitive cell, in our DFT code (168 atoms): 12 s on 32 vCPUs (AMD EPYC)."]}